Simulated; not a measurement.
{"formula": "Y2Pd4Ga3Sn", "space_group": "P-4m2", "property": "relaxed structure and formation energy", "method": {"name": "r²SCAN", "program": "dft", "known_error": "On alloys and other crystals with few anions or none in our tests, it missed measured formation enthalpies by 0.05 eV per atom and volumes by 1.5% on average. Its competing phases and elements may have used any of our builds. Put on one zero, their energies agreed within 0.13 meV per atom in nine of ten, but about one magnetic run in fifty ended in another state."}, "notes": ["The values with spin–orbit coupling rest on a further run, with no atom moved. All the others leave it out.", "The hull is built from a list of measured and predicted phases of these elements, in the same method. Most of those were relaxed by a learned potential and then loosely by DFT, which in a few left the potential's cell as it was.", "In our tests the cohesive energies of 22 transition metals missed by 0.4 eV per atom on average, and a compound carries its elements' errors in proportion.", "The states at the Fermi level are averaged over about 0.1 eV.", "A label such as Pd1 counts that element's sites, in the structure's order.", "Our list of phases has no other structure of this formula, so none was compared.", "r²SCAN puts grey tin, the reference for Sn, about 0.1 eV per atom too far below white tin, the metal (against the real difference in Mehl et al., arXiv:2010.07168). So a metal's formation energy can be about 0.1 eV too high for each Sn atom, as our fit to measured intermetallics also finds, with a wide scatter. That changes its energy above the hull only where elemental Sn is a competing phase."], "structure": {"cell": {"a": 4.141, "c": 11.063}, "sites": [["Y", "2g", 0, 0.5, 0.2469], ["Pd", "1a", 0, 0, 0], ["Pd", "1b", 0.5, 0.5, 0], ["Pd", "2g", 0, 0.5, 0.6514], ["Ga", "1c", 0.5, 0.5, 0.5], ["Ga", "2g", 0, 0.5, 0.8717], ["Sn", "1d", 0, 0, 0.5]], "relaxed_in": "r²SCAN", "before_relaxation": {"source": "a calculated one from the Alexandria database", "space_group": "P-4m2", "cell": {"a": 4.12, "c": 11.399}, "sites": [["Y", "2g", 0, 0.5, 0.2445], ["Pd", "1a", 0, 0, 0], ["Pd", "1b", 0.5, 0.5, 0], ["Pd", "2g", 0, 0.5, 0.653], ["Ga", "1c", 0.5, 0.5, 0.5], ["Ga", "2g", 0, 0.5, 0.869], ["Sn", "1d", 0, 0, 0.5]]}}, "values": {"formation_energy_eV_per_atom": -0.811, "energy_above_hull_meV_per_atom": 47, "cohesive_energy_eV_per_atom": 4.45, "band_gap_eV": 0.0, "states_at_fermi_level_per_eV_per_atom": 0.52, "unenhanced_sommerfeld_coefficient_mJ_per_K2_per_mol_of_atoms": 1.23, "density_g_per_cm3": 8.15, "volume_Å3_per_atom": 18.97, "magnetic_order": "none", "formation_energy_with_spin_orbit_eV_per_atom": -0.809, "band_gap_with_spin_orbit_eV": 0.0, "states_at_fermi_level_with_spin_orbit_per_eV_per_atom": 0.52, "dimensions_of_bonding": 3, "is_polar": false, "nearest_neighbours_Å": {"Pd–Ga": 2.44, "Pd–Sn": 2.66, "Y–Pd": 3.14}, "neighbours": {"Y": "8 Pd (4 at 3.14 and 4 at 3.43 Å), 6 Ga (4 at 3.21 and 2 at 3.48 Å) and 2 Sn at 3.48 Å", "Pd1 and Pd2": "4 Ga at 2.51 Å, 4 Pd at 2.93 Å and 4 Y at 3.43 Å [distorted cuboctahedron]", "Pd3": "3 Ga (1 at 2.44 and 2 at 2.66 Å), 2 Sn at 2.66 Å and 4 Y at 3.14 Å", "Ga1": "4 Pd at 2.66 Å, 4 Sn at 2.93 Å and 4 Y at 3.48 Å [distorted cuboctahedron]", "Ga2": "5 Pd (1 at 2.44 and 4 at 2.51 Å) and 4 Y at 3.21 Å", "Sn": "4 Pd at 2.66 Å, 4 Ga at 2.93 Å and 4 Y at 3.48 Å [distorted cuboctahedron]"}, "lowest_mixture_of_other_formulas": [{"formula": "YPd6Ga4", "space_group": "P-6m2", "share_of_atoms": 0.367, "formation_energy_eV_per_atom": -0.785, "structure_is_from": "Alexandria"}, {"formula": "Y2Pd3Ga5", "space_group": "Ibam", "share_of_atoms": 0.333, "formation_energy_eV_per_atom": -0.82, "structure_is_from": "Alexandria"}, {"formula": "YPdSn", "space_group": "Pnma", "share_of_atoms": 0.3, "formation_energy_eV_per_atom": -0.989, "structure_is_from": "the Materials Project"}], "energy_above_that_mixture_meV_per_atom": 47}, "notes_on_the_results": {"notes": ["DFT reaches this structure both by itself and after a learned potential has taken the relaxation's first steps. No distortion of lower symmetry was looked for, except any that an order of spins or orbitals brings, so the crystal may be unstable against one.", "The formation energy is relative to hcp Y (ferromagnetic in r²SCAN, unlike the real metal; the moments lower that metal by about 40 meV per Y atom), fcc Pd (ferromagnetic in r²SCAN, unlike the real metal; the moments lower that metal by about 10 meV per Pd atom), α-Ga and grey Sn.", "No lower state came from starting with parallel or opposed spins."]}, "run_times": {"relaxation_and_ground_state": ["The learned potential PET-MAD, first guess at the structure, which DFT may not use (10 atoms): 18 s on 4 vCPUs (AMD EPYC).", "r²SCAN single point, 10 runs (10 atoms): from 12 s (216 k-points, light settings) to 27 s (432 k-points) on 4 vCPUs (AMD EPYC), summing to 3.1 min.", "r²SCAN single point, 3 runs (20 atoms, spin-polarised, light settings): from 21 s (98 k-points) to 37 s (128 k-points) on 16 vCPUs (AMD EPYC), summing to 91 s.", "r²SCAN relaxation, 5 runs (10 atoms): from 12 s (100 k-points, 2 steps) to 64 s (196 k-points, 12 steps) on 4 vCPUs (AMD EPYC), summing to 3.0 min.", "r²SCAN relaxation (10 atoms, 432 k-points, 5 steps): 17 s on 16 vCPUs (AMD EPYC).", "r²SCAN single point with band energies (10 atoms, 256 k-points, bands at 115 k-points): 11 s on 16 vCPUs (AMD EPYC).", "r²SCAN single point with density of states (10 atoms, 147 k-points, 1,176-point k-mesh for the density of states): 36 s on 4 vCPUs (AMD EPYC).", "r²SCAN+SOC single point with density of states (10 atoms, 147 k-points, 1,176-point k-mesh for the density of states): 56 s on 16 vCPUs (AMD EPYC).", "Together these used 74 vCPU-minutes."]}}